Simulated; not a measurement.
{"material": "P6₃/mmc Ta₃AlC₂(0001) on P-6m2 TaN(10-11)", "family": "joints between two conductors", "design": {"substrate": "TaN P-6m2", "film": "Ta3AlC2", "fit": 1}, "method": "One abrupt interface between two stoichiometric slabs in vacuum, at 0 K, with the film strained to the substrate. Indices are on the axes of each space group's standard setting. Each crystal was relaxed beforehand in r²SCAN+rVV10 in VASP. The learned potential PET-MAD ranked its faces and endings, and with D3 chose the arrangement, and but for magnetic metals and some other magnets set the film's thinning and inner displacements and each slab's far face, which DFT holds as they are. r²SCAN+rVV10 in our DFT code (PAW, 480 eV, dipole correction) relaxed up to 6 Å on each side of the interface, and the same atoms of each slab alone, for up to three pairs of endings. The values are those of the pair with the highest work of separation less the cost of its two cuts, which is the potential's less what the bare slabs gain in DFT.", "check_against_measurements": {"summary": "The works were compared with published values for 30 pairs. The 6 pairs of solid elements, whose values rest on estimated surface energies, were 0.27 J/m² off (root mean square), but the 24 of a metal on a carbide, nitride or boride, mostly measured as liquid drops and then raised by 28% (the median by which the solid metals' calculated surface energies exceed their liquids' measured surface tensions), were 1.3 J/m² too high on average, and their differences hardly beat predicting none (1.15 against 1.26 J/m²). The work functions of 41 faces, nearly all of elements, were 0.31 eV off, and 0.11 eV too low on average. Works between other compounds, and the distance, are unchecked. About a fifth of the library was added after this comparison: most of its magnets, ordered alloys and semimetals, every crystal of over 24 atoms, and those with Pr, Nd or a noble gas.", "properties": {"work of separation": {"bar": "missed, with an error in a change of 1.18 J/m², against a bar of 0.45 and 1.44 for predicting no change", "least_change_taken_as_resolved": "1.45 J/m²"}, "contact potential": {"bar": "missed, with an error in a change of 0.41 eV, against a bar of 0.30 and 0.82 for predicting no change", "least_change_taken_as_resolved": "0.45 eV"}}}, "warnings": ["Nothing tests how far the two crystals would react in time, or whether this interface could be grown. Other faces, endings or oxygen contents can give very different values."], "substrate": {"formula": "TaN", "space_group": "P-6m2", "lattice_lengths_A": [2.931, 2.931, 2.881], "face": "(10-11)", "cells_in_the_ending": 1, "outer_planes_before_relaxing": "Ta, N at 0.3 Å, Ta at 1.9 Å, N at 2.2 Å", "on_the_relaxed_bare_face": "each element's outermost atom lies at a depth of 0.0 Å for Ta and 0.3 Å for N", "bare_work_function_eV": 4.32}, "film": {"formula": "Ta3AlC2", "space_group": "P6_3/mmc", "lattice_lengths_A": [3.081, 3.081, 19.154], "face": "(0001)", "cells_in_the_ending": 1, "outer_planes_before_relaxing": "Ta, C at 1.3 Å, Ta at 2.6 Å", "on_the_relaxed_bare_face": "each element's outermost atom lies at a depth of 0.0 Å for Ta, 1.1 Å for C and 7.2 Å for Al", "note": "The lattice lengths are the unstrained crystal's, and the bare levels the strained film's.", "bare_work_function_eV": 5.07}, "fit": "8 cells of Ta₃AlC₂(0001) on 6 of TaN(10-11), with [1-540] along [11-2-3], in 67.5 Å² and 180 atoms; the film is strained by +2.6% and +0.0% in the plane and −1.0% along its normal", "values": {"work_of_separation_J_per_m2": 4.98, "shortest_distance_across_A": 2.42, "contact_potential_eV": 0.75}, "standard_errors": {}, "definitions": {"work_of_separation_J_per_m2": "The energy to part the interface into two relaxed slabs, with the film still strained.", "shortest_distance_across_A": "The shortest distance between an atom of the substrate and one of the film.", "contact_potential_eV": "The film's work function less the substrate's, on the bare faces that join."}, "search": ["the learned potential PET-MAD, with D3's dispersion, relaxed 32 placings of 2 pairs of endings, and has a work of separation of 5.21 J/m² for this one", "TaN ends, before relaxing and in one cell of its face, in Ta, N at 0.3 Å, Ta at 1.9 Å, N at 2.2 Å", "Ta₃AlC₂ ends, before relaxing and in one cell of its face, in Ta, C at 1.3 Å, Ta at 2.6 Å"], "other_endings": [], "bonding": "shortest distance across 2.42 Å (Ta–N, the film's atom first); contacts within 1.17 times their covalent radii and 0.7 Å of both atoms' shortest: Ta–N 4.4 per nm² at 2.42–2.70 Å, Ta–Ta 22.2 per nm² at 2.77–3.42 Å", "structure": {"cell_A": [[-2.93, 7.678, 0.0], [-7.326, -3.839, 0.0], [0.0, 0.0, 44.8]], "symbols": "N Ta N Ta N Ta N Ta N Ta N Ta N Ta N Ta N Ta N Ta N Ta N Ta N Ta N Ta N Ta N Ta N Ta N Ta N Ta N Ta N Ta N Ta N Ta N Ta N Ta N Ta N Ta N Ta N Ta N Ta N Ta N Ta N Ta N Ta N Ta N Ta N Ta N Ta N Ta N Ta N Ta N Ta Al Ta C Ta C Ta Al Ta C Ta C Ta Al Ta C Ta C Ta Al Ta C Ta C Ta Al Ta C Ta C Ta Al Ta C Ta C Ta Al Ta C Ta C Ta Al Ta C Ta C Ta Al Ta C Ta C Ta Al Ta C Ta C Ta Al Ta C Ta C Ta Al Ta C Ta C Ta Al Ta C Ta C Ta Al Ta C Ta C Ta Al Ta C Ta C Ta Al Ta C Ta C Ta", "substrate_atoms": 84, "positions_from_the_learned_potential_A": [[-4.4, 6.83, 7.06], [-5.86, 5.33, 7.3], [-4.4, 4.75, 8.88], [-1.46, -0.73, 9.18], [-2.93, -1.25, 10.8], [-4.39, 4.8, 11.09], [-5.86, 4.29, 12.67], [-2.93, -1.19, 12.99], [-4.4, 5.98, 14.56], [-5.86, 4.33, 14.89], [-2.92, 0.01, 16.45], [-4.41, 6.02, 16.8], [-5.89, 5.54, 18.23], [-7.4, 3.93, 18.74], [-2.93, 2.99, 7.06], [-4.39, 1.49, 7.3], [-2.93, 0.91, 8.88], [-2.93, 3.11, 9.18], [-4.4, 2.59, 10.8], [-2.93, 0.96, 11.09], [-4.4, 0.45, 12.67], [-4.4, 2.65, 12.99], [-2.93, 2.15, 14.57], [-4.39, 0.51, 14.89], [-4.4, 3.83, 16.45], [-2.92, 2.19, 16.83], [-4.34, 1.73, 18.42], [-5.85, 0.02, 18.69], [-8.79, 2.99, 7.06], [-2.93, 5.33, 7.3], [-8.79, 0.91, 8.88], [-8.79, 3.11, 9.18], [-2.93, 6.43, 10.8], [-8.79, 0.96, 11.09], [-2.93, 4.29, 12.67], [-2.93, 6.48, 12.99], [-8.79, 2.14, 14.57], [-2.93, 4.34, 14.89], [-2.93, 7.66, 16.46], [-8.8, 2.2, 16.84], [-2.95, 5.57, 18.38], [-4.41, 3.91, 18.69], [-7.33, -0.85, 7.06], [-1.46, 1.49, 7.3], [-7.33, -2.93, 8.88], [-7.32, -0.73, 9.18], [-1.47, 2.59, 10.8], [-7.33, -2.88, 11.09], [-1.47, 0.45, 12.67], [-1.47, 2.65, 12.99], [-7.33, -1.7, 14.55], [-1.47, 0.5, 14.89], [-8.79, 0.02, 16.45], [-7.33, -1.66, 16.79], [-1.44, 1.72, 18.29], [-2.98, -0.01, 18.72], [-5.86, 2.99, 7.06], [-7.32, 1.49, 7.3], [-5.86, 0.91, 8.88], [-5.86, 3.11, 9.18], [-7.33, 2.59, 10.8], [-5.86, 0.96, 11.09], [-7.33, 0.45, 12.67], [-7.33, 2.65, 12.99], [-5.86, 2.14, 14.57], [-7.32, 0.51, 14.9], [-7.33, 3.82, 16.46], [-5.86, 2.2, 16.85], [-7.31, 1.76, 18.45], [-8.76, 0.05, 18.68], [-4.4, -0.85, 7.06], [-5.86, -2.35, 7.3], [-7.33, 4.75, 8.88], [-4.39, -0.73, 9.18], [-5.86, -1.25, 10.8], [-7.33, 4.8, 11.09], [-8.79, 4.29, 12.67], [-5.86, -1.19, 12.99], [-4.4, -1.7, 14.55], [-8.79, 4.33, 14.89], [-5.86, 0.03, 16.45], [-4.41, -1.66, 16.78], [-5.87, -2.13, 18.2], [-0.09, 0.04, 18.75], [-8.45, 0.49, 37.74], [-2.82, 4.95, 35.57], [-8.74, 2.23, 34.35], [-8.43, 0.47, 33.05], [-2.8, 4.94, 31.75], [-8.72, 2.21, 30.51], [-8.4, 0.45, 28.31], [-8.71, 2.21, 26.11], [-2.81, 4.92, 24.88], [-8.44, 0.46, 23.54], [-8.73, 2.18, 22.25], [-2.86, 4.99, 20.92], [-4.24, 3.85, 37.74], [-5.93, 4.47, 35.57], [-4.52, 5.59, 34.35], [-4.21, 3.83, 33.05], [-5.92, 4.46, 31.75], [-4.5, 5.57, 30.51], [-4.19, 3.81, 28.31], [-4.5, 5.57, 26.11], [-5.91, 4.44, 24.88], [-4.19, 3.8, 23.53], [-4.5, 5.57, 22.32], [-5.92, 4.49, 21.09], [-7.35, 3.37, 37.74], [-9.05, 3.99, 35.57], [-7.64, 5.11, 34.35], [-7.33, 3.35, 33.05], [-9.03, 3.98, 31.75], [-7.62, 5.09, 30.51], [-7.3, 3.33, 28.31], [-7.62, 5.09, 26.11], [-9.01, 3.98, 24.9], [-7.3, 3.31, 23.58], [-7.61, 5.1, 22.38], [-9.02, 4.01, 21.23], [-3.14, 6.73, 37.74], [-1.91, -0.32, 35.57], [-0.49, 0.79, 34.35], [-3.11, 6.7, 33.05], [-1.89, -0.34, 31.75], [-0.47, 0.77, 30.51], [-3.09, 6.69, 28.31], [-0.47, 0.77, 26.11], [-1.87, -0.33, 24.9], [-3.09, 6.68, 23.62], [-0.48, 0.83, 22.4], [-1.86, -0.3, 21.26], [-3.32, -1.43, 37.74], [-5.02, -0.8, 35.57], [-3.61, 0.31, 34.35], [-3.3, -1.45, 33.05], [-5.0, -0.82, 31.75], [-3.59, 0.29, 30.51], [-3.27, -1.47, 28.31], [-3.59, 0.29, 26.11], [-4.99, -0.8, 24.9], [-3.3, -1.45, 23.64], [-3.62, 0.36, 22.34], [-4.96, -0.83, 21.18], [-6.44, -1.91, 37.74], [-8.13, -1.28, 35.57], [-6.72, -0.17, 34.35], [-6.41, -1.93, 33.05], [-8.11, -1.3, 31.75], [-6.7, -0.19, 30.51], [-6.38, -1.95, 28.31], [-6.7, -0.19, 26.11], [-8.12, -1.29, 24.9], [-6.42, -1.91, 23.65], [-6.73, -0.16, 22.26], [-8.11, -1.32, 21.04], [-2.22, 1.45, 37.74], [-3.92, 2.08, 35.57], [-2.51, 3.19, 34.35], [-2.2, 1.43, 33.05], [-3.9, 2.06, 31.75], [-2.49, 3.17, 30.51], [-2.17, 1.41, 28.31], [-2.49, 3.17, 26.11], [-3.92, 2.06, 24.9], [-2.23, 1.46, 23.62], [-2.52, 3.18, 22.19], [-3.95, 2.04, 20.87], [-5.34, 0.97, 37.74], [-7.03, 1.6, 35.57], [-5.62, 2.71, 34.35], [-5.31, 0.95, 33.05], [-7.02, 1.58, 31.75], [-5.6, 2.69, 30.51], [-5.29, 0.93, 28.31], [-5.6, 2.69, 26.11], [-7.03, 1.56, 24.89], [-5.34, 0.98, 23.58], [-5.63, 2.68, 22.19], [-7.1, 1.6, 20.87]], "relaxed_positions_A": [[-4.4, 6.83, 7.06], [-5.86, 5.33, 7.3], [-4.4, 4.75, 8.88], [-1.46, -0.73, 9.18], [-2.93, -1.25, 10.8], [-4.39, 4.8, 11.09], [-5.86, 4.29, 12.67], [-2.93, -1.19, 12.99], [-4.4, 5.97, 14.58], [-5.86, 4.32, 14.89], [-2.93, -0.01, 16.47], [-4.4, 6.01, 16.81], [-5.89, 5.49, 18.23], [-7.41, 3.92, 18.75], [-2.93, 2.99, 7.06], [-4.39, 1.49, 7.3], [-2.93, 0.91, 8.88], [-2.93, 3.11, 9.18], [-4.4, 2.59, 10.8], [-2.93, 0.96, 11.09], [-4.4, 0.45, 12.67], [-4.4, 2.65, 12.99], [-2.93, 2.13, 14.59], [-4.4, 0.5, 14.9], [-4.4, 3.81, 16.47], [-2.93, 2.18, 16.84], [-4.35, 1.73, 18.47], [-5.82, -0.0, 18.7], [-8.79, 2.99, 7.06], [-2.93, 5.33, 7.3], [-8.79, 0.91, 8.88], [-8.79, 3.11, 9.18], [-2.93, 6.43, 10.8], [-8.79, 0.96, 11.09], [-2.93, 4.29, 12.67], [-2.93, 6.48, 12.99], [-8.79, 2.12, 14.58], [-2.93, 4.33, 14.9], [-2.93, 7.65, 16.47], [-8.79, 2.19, 16.84], [-2.94, 5.51, 18.39], [-4.43, 3.9, 18.72], [-7.33, -0.85, 7.06], [-1.46, 1.49, 7.3], [-7.33, -2.93, 8.88], [-7.32, -0.73, 9.18], [-1.47, 2.59, 10.8], [-7.33, -2.88, 11.09], [-1.47, 0.45, 12.67], [-1.47, 2.65, 12.99], [-7.33, -1.7, 14.57], [-1.47, 0.49, 14.89], [-8.8, -0.01, 16.48], [-7.33, -1.67, 16.79], [-1.43, 1.72, 18.34], [-2.97, -0.04, 18.74], [-5.86, 2.99, 7.06], [-7.32, 1.49, 7.3], [-5.86, 0.91, 8.88], [-5.86, 3.11, 9.18], [-7.33, 2.59, 10.8], [-5.86, 0.96, 11.09], [-7.33, 0.45, 12.67], [-7.33, 2.65, 12.99], [-5.86, 2.13, 14.59], [-7.33, 0.5, 14.9], [-7.33, 3.8, 16.46], [-5.86, 2.18, 16.85], [-7.31, 1.72, 18.5], [-8.76, 0.04, 18.69], [-4.4, -0.85, 7.06], [-5.86, -2.35, 7.3], [-7.33, 4.75, 8.88], [-4.39, -0.73, 9.18], [-5.86, -1.25, 10.8], [-7.33, 4.8, 11.09], [-8.79, 4.29, 12.67], [-5.86, -1.19, 12.99], [-4.39, -1.71, 14.57], [-8.79, 4.32, 14.89], [-5.86, -0.01, 16.47], [-4.41, -1.67, 16.78], [-5.87, -2.16, 18.2], [-0.07, 0.03, 18.75], [-8.43, 0.45, 37.82], [-2.8, 4.92, 35.64], [-8.72, 2.19, 34.43], [-8.41, 0.43, 33.13], [-2.78, 4.9, 31.83], [-8.7, 2.18, 30.59], [-8.38, 0.41, 28.39], [-8.7, 2.18, 26.18], [-2.79, 4.88, 24.93], [-8.41, 0.43, 23.57], [-8.72, 2.17, 22.3], [-2.85, 4.91, 21.01], [-4.22, 3.81, 37.82], [-5.92, 4.44, 35.64], [-4.5, 5.55, 34.43], [-4.2, 3.79, 33.13], [-5.9, 4.42, 31.83], [-4.48, 5.54, 30.59], [-4.17, 3.77, 28.39], [-4.48, 5.54, 26.18], [-5.89, 4.41, 24.94], [-4.19, 3.78, 23.59], [-4.48, 5.54, 22.37], [-5.93, 4.45, 21.13], [-7.34, 3.33, 37.82], [-9.03, 3.96, 35.64], [-7.62, 5.07, 34.43], [-7.31, 3.31, 33.13], [-9.01, 3.94, 31.83], [-7.6, 5.06, 30.59], [-7.28, 3.29, 28.39], [-7.6, 5.06, 26.18], [-9.0, 3.94, 24.95], [-7.3, 3.29, 23.64], [-7.59, 5.07, 22.42], [-9.01, 3.98, 21.23], [-3.12, 6.69, 37.82], [-1.89, -0.36, 35.64], [-0.48, 0.75, 34.43], [-3.1, 6.67, 33.13], [-1.87, -0.37, 31.83], [-0.46, 0.74, 30.59], [-3.07, 6.65, 28.39], [-0.45, 0.74, 26.18], [-1.87, -0.36, 24.96], [-3.1, 6.65, 23.68], [-0.48, 0.77, 22.42], [-1.85, -0.35, 21.26], [-3.31, -1.47, 37.82], [-5.0, -0.84, 35.64], [-3.59, 0.27, 34.43], [-3.28, -1.49, 33.13], [-4.98, -0.85, 31.83], [-3.57, 0.26, 30.59], [-3.25, -1.51, 28.39], [-3.57, 0.26, 26.18], [-4.98, -0.84, 24.95], [-3.29, -1.5, 23.68], [-3.61, 0.31, 22.36], [-4.97, -0.87, 21.18], [-6.42, -1.95, 37.82], [-8.11, -1.32, 35.64], [-6.7, -0.21, 34.43], [-6.39, -1.97, 33.13], [-8.1, -1.33, 31.83], [-6.68, -0.22, 30.59], [-6.37, -1.99, 28.39], [-6.68, -0.22, 26.18], [-8.11, -1.32, 24.94], [-6.41, -1.96, 23.68], [-6.73, -0.19, 22.29], [-8.09, -1.38, 21.04], [-2.21, 1.41, 37.82], [-3.9, 2.04, 35.64], [-2.49, 3.15, 34.43], [-2.18, 1.39, 33.13], [-3.88, 2.02, 31.83], [-2.47, 3.14, 30.59], [-2.15, 1.37, 28.39], [-2.47, 3.14, 26.18], [-3.9, 2.03, 24.94], [-2.2, 1.41, 23.64], [-2.51, 3.14, 22.26], [-3.93, 2.0, 20.94], [-5.32, 0.93, 37.82], [-7.02, 1.56, 35.64], [-5.6, 2.67, 34.43], [-5.29, 0.91, 33.13], [-7.0, 1.54, 31.83], [-5.58, 2.66, 30.59], [-5.27, 0.89, 28.39], [-5.58, 2.66, 26.18], [-7.01, 1.53, 24.93], [-5.31, 0.92, 23.6], [-5.62, 2.64, 22.26], [-7.1, 1.57, 20.9]], "largest_force_eV_per_A": 0.051}, "run_times": ["structure search with the learned potential PET-MAD and D3 (180 atoms): 253 s on 16 vCPUs (AMD EPYC).", "r²SCAN+rVV10 relaxation of a slab in our DFT code, 3 runs (84 to 180 atoms): 59 to 273 s each on 16 vCPUs (AMD EPYC).", "r²SCAN+rVV10 single point of a slab in our DFT code, 3 runs (84 to 180 atoms): 37 to 298 s each on 16 vCPUs (AMD EPYC)."]}